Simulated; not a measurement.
{"formula": "Na2MgHf2S6", "space_group": "C2/m", "property": "band gap", "method": {"name": "HSE06, without phonons or spin–orbit coupling, but for the values that name the coupling", "program": "dft", "known_error": "In our tests on 150 semiconductors to which it gave 1 to 4 eV, HSE06 missed the measured gap by 0.3 eV on average, and was up to about 1 eV too narrow in ionic ones."}, "notes": ["The change that spin–orbit coupling makes to the gap is from HSE06 made self-consistent with it.", "In our tests on 16 gaps under 4 eV, HSE06 with the coupling was 0.2 eV narrower than measured on average, and it can be 1 eV narrower in an ionic crystal.", "Coordinates of k are in the reciprocal axes of the conventional cell."], "structure": {"cell": {"a": 6.391, "b": 11.158, "c": 7.011, "beta": 107.39}, "sites": [["Na", "4g", 0, 0.1639, 0], ["Mg", "2c", 0, 0, 0.5], ["Hf", "4h", 0, 0.3337, 0.5], ["S", "4i", 0.2696, 0, 0.2874], ["S", "8j", 0.2405, 0.1719, 0.7142]], "relaxed_in": "r²SCAN", "starting_structure": "a calculated one from the Alexandria database"}, "values": {"band_gap_eV": 2.66, "gap_type": "indirect", "valence_top_at": "Γ", "conduction_bottom_at": "zone-boundary point k = (0, 1, 0)", "least_direct_gap_eV": 3.06, "least_direct_gap_at": "zone-boundary point k = (0, 1, 0)", "band_gap_with_spin_orbit_eV": 2.59, "least_direct_gap_with_spin_orbit_eV": 3.05}, "ground_state": {"method": "r²SCAN", "program": "dft", "energy_above_hull_meV_per_atom": 0, "band_gap_eV": 2.12, "band_gap_with_spin_orbit_eV": 2.07, "magnetic_order": "none"}, "run_times": {"this_property": ["HSE06 single point with band energies, 2 runs (11 atoms): 7 s (3×3×3 k-mesh, bands at 1 k-point) and 12 s (36 k-points, bands at 4 k-points) on 16 vCPUs (AMD EPYC).", "HSE06+SOC single point with band energies (11 atoms, 3×3×3 k-mesh, bands at 1 k-point): 37 s on 16 vCPUs (AMD EPYC).", "Together these used 15 vCPU-minutes."]}}